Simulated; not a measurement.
{"title": "Electromigration: the electrons' wind on dissolved Fe as it jumps into a vacancy of Ag", "method": "Plane-wave PAW DFT, at 570 eV with a Fermi–Dirac smearing of 0.1 eV and no spin–orbit coupling, in a cell of 64 sites at the cold lattice. r²SCAN relaxed this named jump's ends, from shaken starts, and its path, by a nudged elastic band of five images, and searched its start and top for lower electronic states. Other routes through the crystal weren't searched here. On a spline through that band, and with no further relaxation, 19 images (half of them by symmetry) gave self-consistent Hamiltonians on 5×5×5 k-points, which the program projected on s, p and d orbitals on 2×2×2. The highest energy is that of a parabola through the top three. The wind is from our own script, and not from that program. It sets each Hamiltonian into the infinite crystal, solves for the scattered waves at the Fermi level (broadened by 0.06 eV) to all orders, fills them as a current would with one relaxation time for all, in both spins, and sums their work on the atom and its yielding neighbours. Between images it interpolates the Hamiltonians by a cubic, and takes more points of that wherever the force peaks. PBEsol and RPBE take the same path, scaled to each one's own volume of the crystal, and start from the same spin state. In r²SCAN and RPBE we ran the images again and followed the atom's d shell. A search for lower states, which alone had fewer k-points, gave a further start at the first image and the middle one. Wherever an orbital's filling changed by over 0.2 between two images, or the shell's moment by over 0.5 μB, each one's state started a run at the other, and images were added between them unless both states lasted. The lowest state found is taken at each place, to within 2 meV. Each state has its own cubic, and a switch runs along a straight line between two Hamiltonians. This is a jump in the bulk, whereas atoms in a thin line mostly move along its boundaries and faces.", "our tests": "From cells of 64 sites to ones of 108 or 125, r²SCAN's K changed by 1 to 11% for the own atoms of Al, Cu and Mo, by 9 µΩ·cm (over half of a value near zero) for Rh's, and by 40% for Ni in NiAl. From about 100 sites to twice as many, it changed by 7% for that jump and by 4% for one of Al in CuAl2. Twice as many images changed it by 2% or less for Mn in Cu and Nb in Al3Nb, by 3 and 12 µΩ·cm (17% and nearly all, of values near zero) for Ir in IrAl and Rh in RhSi, and by 6 to 48% for Co in Cu, Rh, Ir, W and Co2Si, whose electronic state seems to switch on the way. A band of 11 images changed it by at most 5% in five crooked jumps, and twice the broadening raised Mo's by 11%. On unrelaxed jumps in PBEsol, a rough second route through the program's own linear response gave the force at the top within about 15% in Cu and Al and 35% in Mo. The single relaxation time is untested, and matters most where electrons and holes nearly cancel.", "lab check": "This method missed its lab check. Against 14 firmly measured effective charges times resistivities, nearly all in noble or simple metals, the main method had the wrong sign in 1 (sodium, whose cold cell distorted), and erred by a factor of 1.7 on average, with a wrong sign counted as tenfold. Against 14 less certain ones it had the wrong sign in 4, and the factor was 3.3. In transition metals its sign was wrong in 3 of 4. Most measurements include the direct force, and laboratories differ severalfold. We found none for Ru, Mo, Rh, Ir, W or a compound.", "host": {"formula": "Ag", "structure": "fcc", "space group": "Fm-3m (225)", "a, b and c in r²SCAN, Å": [4.105, 4.105, 4.105]}, "jump": {"sites": "from the Ag site to another", "length, Å": 2.9, "in units of a, b and c": [0.0, 0.5, 0.5]}, "result": {"about": "K is the current's work over the whole jump, divided by the jump's length, the charge e and the current density. It's negative where the atom is pushed along the electrons' flow, towards the anode, and K over the metal's resistivity is the wind's part of this jump's effective charge Z*. The field's direct force isn't in it. An element's measured Z* combines all the jumps that carry it through the crystal, and a solute's also has the flow of vacancies around it.", "the wind's coefficient K, in µΩ·cm, for a current along the jump": {"r²SCAN": -177, "PBEsol": -402, "RPBE": -233}, "K with the Fermi level 0.05 eV lower and higher, in r²SCAN": [-191, -164], "direction": "As calculated, with the current along the jump, the wind pushes it along the electrons' flow in each method, and their range is 83% of their mean. This record's doubts may reach the sign too.", "the size of its mean force at 10 MA/cm², in r²SCAN, eV/µm": 0.18, "the highest energy over the start, with no current, eV": {"r²SCAN": 0.61, "PBEsol": 0.71, "RPBE": 0.56}, "rates": {"about": "The common logarithm of (kT/h) exp(−E/kT), per second, for this jump once the vacancy is there, with the highest energy as E. The prefactor is assumed, so it may be a power of ten or two off. In our tests, larger cells changed such barriers by up to 7%, or by up to about 2.5 powers of ten at 105 °C.", "105 °C": {"r²SCAN": 4.8, "PBEsol": 3.4, "RPBE": 5.4}, "400 °C": {"r²SCAN": 8.6, "PBEsol": 7.8, "RPBE": 9.0}}}, "along the path, in r²SCAN": {"the atom's progress along the jump at each image, Å": [0.0, 0.13, 0.26, 0.41, 0.57, 0.75, 0.92, 1.1, 1.27, 1.45, 1.62, 1.8, 1.98, 2.15, 2.33, 2.49, 2.64, 2.77, 2.9], "energy at each image, eV": [0.0, 0.02, 0.08, 0.17, 0.28, 0.4, 0.5, 0.56, 0.6, 0.61, 0.6, 0.56, 0.5, 0.4, 0.28, 0.17, 0.08, 0.02, 0.0], "K in each stretch between images, µΩ·cm": [-118, -121, -130, -146, -170, -201, -242, -212, -213, -213, -213, -241, -200, -171, -145, -129, -120, -118], "its nearest atoms in r²SCAN, Å": {"at the start": ["2 Ag at 2.82", "3 Ag at 2.85", "1 Ag at 2.86", "2 Ag at 2.87", "2 Ag at 2.88", "1 Ag at 2.89"], "at the top": ["4 Ag at 2.62", "2 Ag at 3.09", "2 Ag at 3.12"]}, "its moment at each image, μB": [3.2, 3.2, 3.2, 3.2, 3.2, 3.2, 3.3, 3.3, 3.3, 3.3, 3.3, 3.3, 3.3, 3.2, 3.2, 3.2, 3.2, 3.2, 3.2], "the whole defect's resistivity, µΩ·cm per at.%": {"by our script, with Ziman's formula, along the jump": {"at the start": 3.47, "at the middle image": 3.98}, "at the start, as a mean over directions": {"by that formula": 3.54, "by the program's own solver, in r²SCAN": 3.49}}}, "the states of the atom's d shell": {"our tests": "Our tests above were made without following the states. With that, about 30% more images changed r²SCAN's K by at most 2 µΩ·cm (4%) for Co in Cu, Rh, Ir and W. A state that no start or search reaches would still be missed.", "r²SCAN": {"self-consistent runs": 14, "switches in the path's first half": [{"the atom's progress, Å": 0.95, "made": "where the two states' energies cross or tie", "largest change in one orbital's filling (or 0.4 of that in the moment, if more)": 0.49, "its share of K, with its mirror image's, µΩ·cm": -3}]}, "RPBE": {"self-consistent runs": 16, "switches in the path's first half": [{"the atom's progress, Å": 1.0, "made": "where the two states' energies cross or tie", "largest change in one orbital's filling (or 0.4 of that in the moment, if more)": 0.39, "its share of K, with its mirror image's, µΩ·cm": -2}]}}, "doubts": ["Some of these results are doubtful; see the notes after them."], "series": ["The electrons' wind on dissolved Fe in conductors for wiring", "The electrons' wind on atoms that jump 2.90 Å into a vacancy of Ag"], "structures, in r²SCAN": {"crystal": {"primitive vectors, Å": [[0.0, 2.0523, 2.0523], [2.0523, 0.0, 2.0523], [2.0523, 2.0523, 0.0]], "atoms, Å": ["Ag 0 0 0"], "supercell, in primitive vectors": [[4, 0, 0], [0, 4, 0], [0, 0, 4]]}, "the jump's two sites, Å": [[0.0, 0.0, 0.0], [0.0, 2.0523, 2.0523]], "the atom and its nearest at the start, from its first site": ["Fe -0.003 -0.002 0.002", "Ag 1.962 2.016 0.05", "Ag -1.968 0.049 2.021", "Ag 1.992 0.019 2.038", "Ag -1.995 2.038 0.024", "Ag -2.016 -2.023 -0.005", "Ag 2.018 -0.005 -2.022", "Ag 0.009 -2.024 2.037", "Ag -0.011 2.033 -2.025", "Ag -2.031 0.007 -2.037", "Ag 2.033 -2.035 0.006", "Ag 0 -2.042 -2.044", "Ag 0.002 0.028 4.089", "Ag -4.09 0.006 0.002", "Ag -0.003 4.089 0.027", "Ag 4.091 0.005 0.009", "Ag 0.001 -4.109 0.001", "Ag -0.002 0.001 -4.109"], "the atom and its nearest at the top, from its first site": ["Fe 0 1.026 1.026", "Ag 2.172 -0.021 2.058", "Ag -2.172 2.073 -0.005", "Ag 2.175 2.072 -0.003", "Ag -2.175 -0.019 2.055", "Ag 0.003 1.975 -1.919", "Ag -0.003 0.078 3.971", "Ag -0.002 -1.937 1.988", "Ag 0.002 3.99 0.064", "Ag 2.04 0.005 -2", "Ag -2.04 2.047 4.052", "Ag -2.038 0.006 -2.003", "Ag 2.038 2.047 4.055", "Ag -2.039 -2.01 0.002", "Ag 2.037 -2.01 0.003", "Ag 2.039 4.062 2.051", "Ag -2.037 4.063 2.049", "Ag 0 -2.013 -2.012", "Ag 0 4.066 4.065"]}, "notes_on_the_results": {"doubts": ["In r²SCAN and RPBE the atom's d shell abruptly changes its filling, so K is rough. The straight line between two Hamiltonians is an assumption, and these runs can't say whether a real atom has such states. ", "In r²SCAN and RPBE an image's electronic state has less symmetry than its atoms. We kept to one of that state's equivalent copies, which share their K along the jump.", "The functionals differ widely here. A magnetic defect's scattering depends on how near each puts its spin-split levels to the Fermi level, so the first one's value is no surer than the others'."]}, "run_times": ["r²SCAN relaxation of the perfect crystal (1 atoms): 7 s on 8 vCPUs (AMD EPYC).", "r²SCAN relaxations and nudged elastic band in the DFT code (63 atoms): 10,303 s on 16 vCPUs (AMD EPYC).", "r²SCAN single points along a jump, with their models in local orbitals, in the DFT code, in which at least one calculation stopped for want of memory (63 atoms): 3,016 s on 16 vCPUs (AMD EPYC).", "r²SCAN single points along a jump, with their models in local orbitals, in the DFT code, 2 runs (63 atoms): 916 to 1,187 s each on one H100.", "PBEsol stresses of the perfect crystal, for its volume, in the DFT code (1 atoms): 8 s on 8 vCPUs (AMD EPYC).", "PBEsol single points along a jump, with their models in local orbitals, in the DFT code (63 atoms): 3,194 s on 16 vCPUs (AMD EPYC).", "RPBE stresses of the perfect crystal, for its volume, in the DFT code (1 atoms): 8 s on 8 vCPUs (AMD EPYC).", "RPBE single points along a jump, with their models in local orbitals, in the DFT code, in which at least one calculation stopped for want of memory (63 atoms): 7,968 s on 16 vCPUs (Intel Xeon).", "RPBE single points along a jump, with their models in local orbitals, in the DFT code, 2 runs (63 atoms): 520 to 739 s each on one H100.", "r²SCAN residual resistivity in the DFT code, in which at least one calculation stopped for want of memory: 898 s on 16 vCPUs (AMD EPYC).", "r²SCAN residual resistivity in the DFT code (63 atoms): 54 s on one H200."]}